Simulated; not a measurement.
{"fragment": "CH3", "formula": "CH3", "covered_by": "Sc*, 12 in the cell, or 10.3 a nm²", "face": "Al₃Sc(111)", "about": "Part of a network of reactions for the thermal atomic layer deposition of Al3Sc on itself. The slab was cut from the crystal at rev-vdW-DF2's lattice (a = 4.094 Å), and is 7.3 Å thick, with its lowest 50% of atoms held and Al and Sc outermost. In rev-vdW-DF2 it had the lowest surface energy of 9 endings of 5 low-index faces that aren't polar, each in its smallest cell, at chemical potentials midway between those of the film's equilibria with its two neighbouring solids. In rev-vdW-DF2's tests of this slab with Cl, CO and an adatom, a finer k-mesh than the energies' moved an energy of adsorption by up to 0.03 eV (2.3%), a wider cell (where the site was the same) by 0.04 eV (2.8%), and more held layers by 0.11 eV (7.6%), where the percentages are of those energies' mean size.", "method": "Plane-wave PAW DFT in our DFT code. rev-vdW-DF2 made the structures and vibrations, from starts that learned potentials proposed, and r²SCAN+rVV10, optB88-vdW and RPBE are single points on those structures. optB88-vdW is close kin to rev-vdW-DF2, so their agreement shows little. RPBE has no dispersion, so it binds large fragments too weakly, to the slab and to each other. A star marks what is adsorbed. Energies are electronic, with no zero-point energy unless they say so. PET-MAD ran with D3 dispersion. The slab is Al48Sc16, with its lowest 32 atoms held, in a cell of 1.16 nm² by 25 Å, with a dipole correction. Its k-mesh is 2×2 shifted for structures and 3×3 shifted for energies, which are extrapolated from a Gaussian smearing of 0.2 eV. Each energy had a search for lower electronic states. rev-vdW-DF2's also tested for a magnet, and the other methods have spin only where it found one. But r²SCAN+rVV10, which favours magnets, was tried with spin on this layer in any case. In a bond or a structure the slab's atoms are marked (s) and the layer's (l), and z is from the slab's highest atom under the layer alone. Atoms count as bonded within 1.22 times the sum of their covalent radii plus 0.1 Å, and hollows of different stacking aren't told apart. Wavenumbers are with the slab held still, so by the reduced mass the stretch of a bond to one of its atoms is too low, by up to about half where that atom is much the lighter. The layer is held still too, so the stretch of a heavy atom's bond to one of its light atoms can be several times too low. The layer serves as the surface. Its atoms stay near their places in the lowest arrangement found in which all touch the slab, and none of the slab's moves by over about 1.8 Å. Each energy is taken against that layer alone. Whatever the equation names is added to the whole layer. Whether such a layer would form, or last at a process's temperature, isn't tested here.", "the_layer_alone_in_rev-vdW-DF2": {"copies_by_their_bonds": {"Sc to 3 Al": 8, "Sc to 1 Sc": 4}, "contacts_of_bonding_length_between_copies": {"Sc–Sc": 36}}, "known_errors": ["Against 9 binding energies of H, O and small molecules on Ru, Rh and Ir, derived from measurements, the mean absolute error was 0.33 eV (29% of the mean size) in rev-vdW-DF2, 0.49 (43%) in r²SCAN+rVV10, 0.33 (29%) in optB88-vdW and 0.29 (25%) in RPBE. In rev-vdW-DF2, all of them were too strong. RPBE's error is mostly that of NH₃ and two alkanes, which it binds too weakly or not at all. In rev-vdW-DF2, 7 differences between them of over 0.2 eV (0.61 on average) were 25% off, and 100% had the right sign. So rev-vdW-DF2 missed our pass mark (0.2 eV and 25%, with differences under 50% off and 85% right in sign). Trends between faces are barely tested. No measured case had a halogen, a precursor or a large ligand, or was on Mo or a compound.", "That check is of clean faces. Among spectators only two values were checked, water's binding among O on Ru and CO's barrier to burning among O on Rh (with 0.44 of a layer, against the measured 0.5), and the mean absolute error was 0.18 eV (20% of the mean size) in rev-vdW-DF2, 0.33 (37%) in r²SCAN+rVV10, 0.18 (21%) in optB88-vdW and 0.27 (30%) in RPBE. These are too few for a pass.", "A lower arrangement may exist. A fragment that is no step's reactant has seldom had such a start.", "Of 161 random states and tops on covered faces, a search twice as long from another seed found one lower by over 0.1 eV for 29 (18%), by 1.12 eV at most, and only a higher one for 25. It found one for 1 of the 2 that had none.", "In 14 random cases with no spin in the narrower cells, VASP's r²SCAN+rVV10 gave the saddles' heights over their two ends within 0.008 eV of this program's on average (1.0% of their mean size), and 0.04 eV at worst."], "search": "The learned potential PET-MAD relaxed 32 starts, and then 16 changes to the lowest. Another learned potential relaxed the lowest again, with more starts. DFT relaxed 3 of the proposed structures.", "reaction": "CH3(g) → CH3*", "its_energy_eV": {"covered": {"rev-vdW-DF2": -2.84, "r²SCAN+rVV10": -2.77, "optB88-vdW": -2.84, "RPBE": -2.27, "range": "0.57 eV, 21% of their mean size (0.07 eV without RPBE)", "signs": "agree"}, "clean": {"rev-vdW-DF2": -2.17, "r²SCAN+rVV10": -2.07, "optB88-vdW": -2.15, "RPBE": -1.66}}, "rise_from_the_clean_face_eV": {"rev-vdW-DF2": -0.67, "r²SCAN+rVV10": -0.71, "optB88-vdW": -0.7, "RPBE": -0.61, "range": "0.10 eV, 15% of their mean size (0.04 eV without RPBE)", "signs": "agree"}, "in_rev-vdW-DF2": {"bonded": "C to 3 Sc", "bonded_on_the_clean_face": "C to 1 Al and 1 Sc; H to 1 Sc", "bonds_to_the_slab_Å": {"C1–Sc(l)": [2.46, 2.5, 2.5]}, "own_bonds_Å": {"C1–H2": 1.12, "C1–H3": 1.12, "C1–H4": 1.12}, "bader_charge_e": -0.81, "bader_charges_e": {"C1": -0.68, "H2": -0.04, "H3": -0.05, "H4": -0.04}, "work_function_eV": {"the_layer_alone": 3.72, "with_it": 3.58}, "wavenumbers_cm-1": "174 185 200 315 554 574 1286 1326 1334 2741 2773 2800", "structure_Å": "C1 0.00 0.00 4.19; H2 -1.05 -0.07 4.57; H3 0.45 0.75 4.89; H4 0.45 -0.96 4.56; Sc(l) -1.71 0.32 2.39; Sc(l) 1.09 -1.31 2.35; Sc(l) 1.06 1.84 2.94"}, "doubts": ["Some of these results are doubtful; see the notes after them."], "notes_on_the_results": {"doubts": ["CH3* has a moment in r²SCAN+rVV10 that differs from rev-vdW-DF2's by over 2 μB, so that energy may include the slab's own magnetism.", "The layer alone has a moment in r²SCAN+rVV10 that differs from rev-vdW-DF2's by over 2 μB, so that energy may include the slab's own magnetism."]}, "run_times": ["a search for a fragment's layers with the learned potential PET-MAD (84 atoms): 1,214 s on 16 vCPUs (AMD EPYC).", "anneals by molecular dynamics, and relaxations with a learned potential, and not DFT (76 atoms): 94 s on one shared H100.", "relaxations with a learned potential, and not DFT, 2 runs (76 to 80 atoms): 1 to 11 s each on one shared H100.", "rev-vdW-DF2 relaxation of a slab in our DFT code, 8 runs (76 to 80 atoms): 42 to 790 s each on 16 vCPUs (AMD EPYC, Intel Xeon).", "rev-vdW-DF2 single point on a slab in our DFT code, with a search for lower electronic states, 3 runs (76 to 80 atoms): 28 to 509 s each on 16 vCPUs (AMD EPYC, Intel Xeon).", "a search for a fragment's poses with the learned potential PET-MAD (80 atoms): 207 s on 16 vCPUs (Intel Xeon).", "r²SCAN+rVV10 single point on a slab in our DFT code, with a search for lower electronic states, 4 runs (76 to 80 atoms): 102 to 5,018 s each on 16 vCPUs (AMD EPYC, Intel Xeon).", "optB88-vdW single point on a slab in our DFT code, with a search for lower electronic states, 2 runs (76 to 80 atoms): 58 to 78 s each on 16 vCPUs (AMD EPYC).", "RPBE single point on a slab in our DFT code, with a search for lower electronic states, 2 runs (76 to 80 atoms): 32 to 60 s each on 16 vCPUs (AMD EPYC, Intel Xeon).", "rev-vdW-DF2 force constants of an adsorbate by finite differences in our DFT code (80 atoms): 382 s on 16 vCPUs (Intel Xeon)."]}